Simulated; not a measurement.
{"formula": "Mg2Pd2Zn3", "space_group": "C2/m", "property": "relaxed structure and formation energy", "method": {"name": "r²SCAN", "program": "dft", "known_error": "On alloys and other crystals with few anions or none in our tests, it missed measured formation enthalpies by 0.05 eV per atom and volumes by 1.5% on average. Its competing phases and elements may have used any of our builds. Put on one zero, their energies agreed within 0.13 meV per atom in nine of ten, but about one magnetic run in fifty ended in another state."}, "notes": ["A learned potential took the relaxation's first steps, and DFT finished it. No distortion of lower symmetry was looked for, except any that an order of spins or orbitals brings, so the crystal may be unstable against one.", "The hull is built from a list of measured and predicted phases of these elements, in the same method. Most of those were relaxed by a learned potential and then loosely by DFT, which in a few left the potential's cell as it was.", "In our tests the cohesive energies of 22 transition metals missed by 0.4 eV per atom on average, and a compound carries its elements' errors in proportion.", "The states at the Fermi level are averaged over about 0.1 eV.", "A label such as Zn1 counts that element's sites, in the structure's order.", "The formation energy is relative to hcp Mg, fcc Pd (ferromagnetic in r²SCAN, unlike the real metal; the moments lower that metal by about 10 meV per Pd atom) and hcp Zn.", "Our list of phases has no other structure of this formula, so none was compared."], "structure": {"cell": {"a": 9.148, "b": 3.782, "c": 6.168, "beta": 95.14}, "sites": [["Mg", "4i", 0.1376, 0, 0.4264], ["Pd", "4i", 0.4277, 0, 0.2641], ["Zn", "2a", 0, 0, 0], ["Zn", "4i", 0.2813, 0, 0.8678]], "relaxed_in": "r²SCAN", "before_relaxation": {"source": "a calculated one from the Alexandria database", "space_group": "C2/m", "cell": {"a": 9.38, "b": 3.683, "c": 6.403, "beta": 96.26}, "sites": [["Mg", "4i", 0.1347, 0, 0.4258], ["Pd", "4i", 0.4248, 0, 0.2668], ["Zn", "2a", 0, 0, 0], ["Zn", "4i", 0.2824, 0, 0.8658]]}}, "values": {"formation_energy_eV_per_atom": -0.434, "energy_above_hull_meV_per_atom": 63, "cohesive_energy_eV_per_atom": 2.73, "band_gap_eV": 0.0, "states_at_fermi_level_per_eV_per_atom": 0.25, "unenhanced_sommerfeld_coefficient_mJ_per_K2_per_mol_of_atoms": 0.58, "density_g_per_cm3": 7.15, "volume_Å3_per_atom": 15.18, "magnetic_order": "none", "dimensions_of_bonding": 3, "is_polar": false, "nearest_neighbours_Å": {"Zn–Zn": 2.59, "Pd–Zn": 2.62, "Mg–Mg": 2.75}, "neighbours": {"Mg": "3 Mg (1 at 2.75 and 2 at 2.88 Å), 4 Zn (2 at 2.77, 1 at 2.81 and 1 at 2.92 Å) and 5 Pd (2 at 2.79, 2 at 2.81 and 1 at 2.92 Å) [cuboctahedron]", "Pd": "6 Zn at 2.62 to 2.85 Å, 5 Mg (2 at 2.79, 2 at 2.81 and 1 at 2.92 Å) and 1 Pd at 3.09 Å [cuboctahedron]", "Zn1": "4 Pd at 2.62 Å, 6 Zn (2 at 2.77 and 4 at 2.82 Å) and 2 Mg at 2.81 Å [cuboctahedron]", "Zn2": "5 Zn (2 at 2.59, 1 at 2.77 and 2 at 2.82 Å), 4 Pd (1 at 2.68, 2 at 2.76 and 1 at 2.85 Å) and 3 Mg (2 at 2.77 and 1 at 2.92 Å) [cuboctahedron]"}, "lowest_mixture_of_other_formulas": [{"formula": "Mg2PdZn3", "space_group": "R-3m", "share_of_atoms": 0.643, "formation_energy_eV_per_atom": -0.409, "structure_is_from": "Alexandria"}, {"formula": "MgPd2Zn", "space_group": "P4/mmm", "share_of_atoms": 0.214, "formation_energy_eV_per_atom": -0.67, "structure_is_from": "OQMD"}, {"formula": "MgPd4Zn3", "space_group": "P4/mmm", "share_of_atoms": 0.143, "formation_energy_eV_per_atom": -0.634, "structure_is_from": "Alexandria"}], "energy_above_that_mixture_meV_per_atom": 63}, "notes_on_the_results": {"notes": ["No lower state came from starting with parallel spins."]}, "run_times": {"relaxation_and_ground_state": ["The learned potential PET-MAD, first guess at the structure, which DFT may not use (7 atoms): 16 s on 4 vCPUs (AMD EPYC).", "r²SCAN single point, 4 runs (7 atoms): from 9 s (96 k-points, spin-polarised) to 15 s (300 k-points, spin-polarised, light settings) on 4 vCPUs, summing to 51 s.", "r²SCAN single point (7 atoms, 864 k-points): 12 s on 16 vCPUs (AMD EPYC).", "r²SCAN relaxation, 2 runs (7 atoms): 17 s (864 k-points, 5 steps) and 19 s (360 k-points, 9 steps) on 16 vCPUs.", "r²SCAN single point with band energies (7 atoms, 480 k-points, bands at 546 k-points): 9 s on 16 vCPUs (AMD EPYC).", "Together these used 20 vCPU-minutes."]}}